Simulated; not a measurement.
{"formula": "Al2GeO4F2", "space_group": "Pnma", "property": "point defect", "of": {"defect": "Cl on O's site", "site": ["O", "4c", 0.0345, 0.25, 0.2786]}, "method": {"name": "r²SCAN supercell at one k-point, searched from several starting structures in PBEsol, relaxed in VASP, given its energies by single points in our DFT code, corrected for its size, and set against HSE06's band edges", "program": "VASP 6.6.1 for the supercells' structures, with our DFT code for their energies, our DFT code for the band edges and the permittivity, and pydefect 0.10.1 for the correction", "known_error": "Twenty donors' levels were 0.15 eV from measured ones on average, but the seven deeper than 0.1 eV were 0.4 off and the worst 1.4; formation energies were 0.5 eV off for Schottky and Frenkel pairs, nearly all in halides, and a like calculation of neutral oxygen vacancies was 0.8 eV off. All those tests but the oxygen vacancies' had VASP's energies for the supercells, and not our DFT code's. The cells weren't relaxed again in our DFT code, which would usually change the energies only slightly. A capture's relaxation and emission peak are more sensitive to that."}, "notes": ["The remaining notes are on the crystal's structure and ground state.", "The gap in r²SCAN is typically 20 to 30% too narrow, by our tests."], "caution": "Some of these results are doubtful; see the notes after them.", "values": {"host_band_gap_eV": 6.47, "stable_charges": [1, 0, -1], "transition_levels": [{"charges": "+1/0", "above_valence_band_eV": 4.73, "below_conduction_band_eV": 1.74}, {"charges": "0/-1", "above_valence_band_eV": 5.18, "below_conduction_band_eV": 1.29}], "formation_energy_with_fermi_level_at_valence_band_top_eV": {"+1": -0.98, "0": 3.75, "-1": 8.93}, "formation_energy_with_fermi_level_in_mid_gap_eV": 2.25, "growth_for_these_energies": {"favours_the_defect": "most", "chemical_potentials_from_elements_at_0_K_eV": {"Cl": -1.37, "O": -3.0}, "in_equilibrium_with": ["elemental Ge", "solid AlF₃ from the Materials Project", "solid Al₂O₃ from the Materials Project", "solid GeCl₄ from the Materials Project"]}, "unpaired_electrons": {"+1": 0, "0": 1, "-1": 0}, "capture_of_a_carrier": {"charge_before": 0, "captures": "hole", "zero_phonon_line_eV": 4.73, "relaxation_energy_eV": 2.02, "mean_phonon_energy_meV": 54, "huang_rhys_factor": 37.7, "classical_barrier_to_nonradiative_capture_eV": 0.91, "emission_peak_if_radiative_eV": 2.71, "emission_width_at_300_K_eV": 0.88}}, "structure": {"cell": {"a": 8.988, "b": 8.529, "c": 4.758}, "sites": [["Al", "8d", 0.131, 0.082, 0.093], ["Ge", "4c", 0.4399, 0.25, 0.9003], ["O", "4c", 0.0345, 0.25, 0.2786], ["O", "4c", 0.2462, 0.25, 0.9563], ["O", "8d", 0.0088, 0.5838, 0.2063], ["F", "8d", 0.249, 0.5534, 0.8959]], "relaxed_in": "r²SCAN", "starting_structure": "a measured one from the Crystallography Open Database"}, "ground_state": {"method": "r²SCAN", "program": "our DFT code", "energy_above_hull_meV_per_atom": 0, "magnetic_order": "none"}, "notes_on_the_results": {"notes": ["Charges from +1 to −1 were calculated, in a supercell of 72 atoms whose images lie 9.5 Å apart. There, at one mean-value k-point, away from Γ, VASP relaxed 14 defect structures with PBEsol, and then, with r²SCAN, the best at each charge that the defect held. A relaxation stops, often at its first step in the second functional, once it is predicted to gain under 4 meV more in the first or 8 meV in the second, and that gain is counted. One that runs out of steps may have up to 50 meV left. The size correction (after Kumagai and Oba) uses a static permittivity of 6.6 to 7.0 by axis. Of three sites it is on the one that is lowest at a charge of +1, by 0.13 and 0.20 eV in PBEsol. Its other charges were started only there, and on another site its levels may differ.", "Aligned by the mean electrostatic potential, HSE06's valence-band top lies 0.92 eV below r²SCAN's, and its conduction-band bottom 0.30 eV above r²SCAN's, whose gap is 5.25 eV with the supercell's settings. Unless it is said below, a deep level stays put while those edges move, so its depth changes by that edge's shift.", "The formation energies and levels are from single points in our DFT code with r²SCAN, at the same k-point, on the structures that VASP relaxed: the perfect cell's and the defect's at charges of +1, 0 and −1. The elements' energies are our DFT code's too, as the chemical potentials are. The structures, the spins, the orbitals that decide which states count and the relaxation that follows a capture are VASP's. So are r²SCAN's own gap and band edges above, and the energy by which the perfect crystal traps a carrier, which therefore compares only roughly with the energies here.", "At a charge of +1, it has 1 Ge at 2.17 Å and 2 Al at 2.32 Å, where O had 1 Ge at 1.75 Å and 2 Al at 1.89 Å, and lies 0.5 Å off the site. At a charge of 0, with one unpaired electron and 51% of the atoms' spin on one Ge, it has 2 Al at 2.20 Å, where O had 1 Ge at 1.75 Å and 2 Al at 1.89 Å (of which 1 Ge is now 2.83 Å away), and lies 0.3 Å off the site, and one Ge atom has moved 1.3 Å away from the defect's site. At a charge of −1, it has 2 Al at 2.19 Å, where O had 1 Ge at 1.75 Å and 2 Al at 1.89 Å (of which 1 Ge is now 3.07 Å away), and lies 0.3 Å off the site, and one Ge atom has moved 1.6 Å away from the defect's site.", "At a charge of 0 the defect can capture a hole from the valence-band top, which frees 4.73 eV. The atoms then move, by 6.8 amu^½ Å in mass-weighted distance, and give 2.02 eV to phonons, so the emission peaks at 2.71 eV. Of that relaxation, 0.29 eV is the correction for the cell's size, mostly for the ions' polarisation beyond it. The motion and its forces are only those within the cell. By the forces that set off that motion, the phonons' mean energy is 54 meV, and so the Huang–Rhys factor is 38. That makes the band 0.77 eV wide at half its height in the cold, and 0.88 eV at 300 K. The two states' parabolas cross 0.91 eV up, which is the classical barrier to capture without light. Any error in HSE06's gap passes into these energies. Stiff modes rule the phonons' mean energy, so the Huang–Rhys factor is a lower bound. The hole is taken from its band's edge, though by this method it first traps itself in this crystal, by 0.92 eV, which would lower the zero-phonon line by as much. In our tests in GaN, this method's emission peaks were 0.15 to 0.9 eV too low.", "Cl₂, F₂ and O₂ are taken as no richer than at 1000 K and 1 bar, and all else is at 0 K. With the Fermi level less than 0.98 eV above the valence-band top its energy is below zero, so it would form until it had pushed the Fermi level back. The supercell's shape and volume were held, and the strain around this Cl reaches its images, so the formation energies may be too high or too low.", "Only the nearest neighbours are listed, so longer bonds may be left out. HSE06 often makes so wide a gap too narrow, by a few tenths of an eV or, in the widest, by over 2 eV, so levels may lie further from one edge or both than is given, and one just inside the true gap may be missed. The edges' error also passes into the formation energies of charged states, and of those with a shallow or localised carrier."]}, "run_times": {"this_property": ["Our DFT code, r²SCAN single point (36 atoms, 24 k-points): 13 s on 4 vCPUs (AMD EPYC).", "Our DFT code, HSE06 single point (36 atoms, 16 k-points): 64 s on 16 vCPUs (AMD EPYC).", "Our DFT code, r²SCAN single point with band energies (36 atoms, 54 k-points, bands at 4 k-points): 11 s on 16 vCPUs (AMD EPYC).", "Our DFT code, r²SCAN DFPT Γ-point phonons, permittivity and Born charges with their ground state (36 atoms, 24 k-points, further k-points of its own for the field's response): 81 s on 16 vCPUs (AMD EPYC).", "pydefect, finite-size charge corrections, 15 runs: 2 s each on 4 vCPUs (AMD EPYC), summing to 30 s.", "Our DFT code, r²SCAN single point, 4 runs (72 atoms, 1 k-point): from 28 s (charged cell) to 50 s on 4 vCPUs (Intel Xeon), summing to 2.5 min.", "Its runs, timed or not, include those on the perfect crystal, and any on an element, but not those behind its hull of competing phases."]}}